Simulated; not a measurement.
{"formula": "La3RuTe", "space_group": "Pnma", "property": "electric field gradients and quadrupole couplings", "method": {"name": "r²SCAN+rVV10", "program": "dft", "known_error": "In our tests on 74 crystals, 83 quadrupole couplings of various elements lay typically 10% from the measured ones, and within 25% four times in five, though small ones can be far off."}, "notes": ["The gradients are for atoms at rest. Vzz is the tensor's principal value of largest size. A coupling is the size of eQVzz/h, for the isotope's tabulated quadrupole moment Q (Stone, IAEA, INDC(NDS)-0833, 2021). A site's number counts its element's sites in the structure's order.", "Spin–orbit coupling is left out, which can move the gradients at and beside Te. In our tests it moved some heavy elements' by next to nothing, and Bi's in Bi₂Se₃ by over half."], "caution": "Some of these results are doubtful; see the notes after them.", "values": {"sites": {"La1": {"Vzz_1e21_V_per_m2": -2.07, "asymmetry": 0.88, "Vzz_axis": "towards a neighbouring Ru", "isotope": "139La", "quadrupole_coupling_size_MHz": 10.3, "highest_NQR_line_MHz": 2.02}, "La2": {"Vzz_1e21_V_per_m2": 7.7, "asymmetry": 0.28, "Vzz_axis": "at 73° to its shortest bond (to Ru)", "isotope": "139La", "quadrupole_coupling_size_MHz": 38.4, "highest_NQR_line_MHz": 8.15}, "La3": {"Vzz_1e21_V_per_m2": 17.5, "asymmetry": 0.12, "Vzz_axis": "towards a neighbouring Ru", "isotope": "139La", "quadrupole_coupling_size_MHz": 87.4, "highest_NQR_line_MHz": 18.7}, "Ru": {"Vzz_1e21_V_per_m2": 15.1, "asymmetry": 0.06, "isotope": "101Ru", "quadrupole_coupling_size_MHz": 168, "highest_NQR_line_MHz": 50.4}, "Te": {"Vzz_1e21_V_per_m2": -1.6, "asymmetry": 0.73}}}, "structure": {"cell": {"a": 8.499, "b": 4.636, "c": 15.296}, "sites": [["La", "4c", 0.032, 0.25, 0.1002], ["La", "4c", 0.146, 0.25, 0.5058], ["La", "4c", 0.3015, 0.25, 0.7868], ["Ru", "4c", 0.1802, 0.25, 0.9308], ["Te", "4c", 0.416, 0.25, 0.1792]], "relaxed_in": "r²SCAN+rVV10", "starting_structure": "a guess, made by putting other elements into another crystal's structure, and relaxing or resizing it with learned potentials"}, "ground_state": {"method": "r²SCAN+rVV10", "program": "dft", "energy_above_hull_meV_per_atom": 10, "magnetic_order": "none"}, "notes_on_the_results": {"notes": ["At Ru and Te, a coarser mesh of k-points may change the gradient by up to a quarter, or by 0.04 × 10²¹ V/m² where it is small.", "Where the asymmetry is near 1, Vzz's sign and axis say little."]}, "run_times": {"this_property": ["r²SCAN+rVV10 single point with electric field gradients, 2 runs (20 atoms): 16 s (162 k-points) and 26 s (300 k-points) on 16 vCPUs (AMD EPYC)."]}}